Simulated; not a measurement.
{"formula": "Ba2LaBiO6", "space_group": "I4/m", "property": "lattice thermal conductivity", "of": {"temperature_K": 300}, "method": {"name": "harmonic phonons by finite displacements in r²SCAN", "program": "Our DFT code for the forces and phonopy 4.13 for the interpolation, with our own scripts for the force constants and sums", "known_error": "In our tests of r²SCAN, 11 of 136 crystals with a measured structure had an imaginary mode, and in 7 crystals whose lowest mode was at 20i to 73i cm⁻¹, VASP's lay within 9 cm⁻¹ of it."}, "notes": ["The vibrations are calculated without spin–orbit coupling, which can shift them with such heavy atoms.", "The remaining notes are on the crystal's structure and ground state.", "The gap in r²SCAN is typically 20 to 30% too narrow, by our tests."], "caution": "Some of these results are doubtful; see the notes after them.", "values": {"conductivity_W_per_m_K": null}, "structure": {"cell": {"a": 6.188, "c": 8.9}, "sites": [["Ba", "4d", 0, 0.5, 0.25], ["La", "2a", 0, 0, 0], ["Bi", "2b", 0, 0, 0.5], ["O", "4e", 0, 0, 0.2633], ["O", "8h", 0.2104, 0.3202, 0]], "relaxed_in": "r²SCAN", "starting_structure": "a calculated one from the Open Quantum Materials Database"}, "ground_state": {"method": "r²SCAN", "program": "our DFT code", "energy_above_hull_meV_per_atom": 0, "magnetic_order": "none"}, "notes_on_the_results": {"notes": ["No conductivity was calculated, since the Boltzmann equation needs every phonon to be real.", "There are imaginary modes at 2 of the 4 wavevectors that were calculated. The lowest calculated mode is 62i cm⁻¹ at Γ. It has 88% of its kinetic energy on O and 12% on Ba. O moves furthest. So the crystal would distort at 0 K, unless zero-point motion prevents it. Heat can make such a structure stable, which harmonic phonons can't show."]}, "run_times": {"this_property": ["Our DFT code, r²SCAN single point, 13 runs (10 atoms, 128 k-points): 12 to 34 s each on 4 vCPUs (Intel Xeon), summing to 5.4 min.", "Our DFT code, r²SCAN single point, 34 runs (20 atoms, 64 k-points): 8 to 28 s each on 16 vCPUs, summing to 8.7 min.", "Our DFT code, r²SCAN DFPT permittivity and Born charges with their ground state (10 atoms, 108 k-points, further k-points of its own for the field's response): 9 s on 16 vCPUs (AMD EPYC).", "phonopy, phonon spectrum and thermal properties from given force constants (10 atoms): 4 s on 4 vCPUs (Intel Xeon).", "phonopy, phonon density of states from given force constants (10 atoms): 2 s on 4 vCPUs (Intel Xeon).", "Together these used 2.7 vCPU-hours."]}}